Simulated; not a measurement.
{"material": "amorphous Zr₀.₇Nb₀.₃O₁.₃₁N₀.₅₆ on GaN", "family": "amorphous insulators on GaN and silicon carbide", "design": {"channel": "GaN", "host": "Zr", "guest": "Nb", "share": 0.3, "nitrogen": 0.3}, "what": "one periodic stack of amorphous Zr₀.₇Nb₀.₃O₁.₃₁N₀.₅₆ and GaN(0001), with two interfaces", "formula": "Ga120Nb11Zr26H18N143O54", "method": "Quenched from the melt with the learned potential PET-MAD, and partly relaxed in r²SCAN with the channel's inner planes held. The barriers use this stack's line-up, HSE06 edges for the channel, and dielectric-dependent PBE0 edges for the vibrating glass. The channel is two mirrored halves, whose backs are capped with hydrogen and face each other across a gap.", "check_against_measurements": {"summary": "Barriers for holes were compared with 18 photoemission values from three groups, mostly of simple oxides on GaN. A change of insulator within one group's values was 0.63 eV off, against 1.03 eV for predicting no change, but among the metal oxides alone it was hardly better than predicting no change. Barriers for electrons failed the same check (1.6 eV off, no better than no change), and oxynitrides, the interface's own dipole and the other properties are unchecked.", "properties": {"barrier for holes": {"bar": "missed, with an error in a change of 0.63 eV, where 0.5 was allowed and predicting no change gives 1.03", "least_change_taken_as_resolved": "0.65 eV"}}, "failed": {"barrier for electrons": "an error in a change of 1.63 eV, against a bar of 0.50 and 1.60 for predicting no change"}}, "known_limit": "Against 12 measured cases on GaN and SiC, ten of this method's conduction edges were within about 0.8 eV, as often high as low. MgO's was about 3 eV too low, and that of an oxide of Al and Ti 1.5 eV too high. So a change in the barrier for electrons between insulators was no better than predicting none.", "caveats": ["By our own rule, a cell is partly crystallised if its cations' strongest Bragg peak is over half a perfect crystal's. Glassy ones have 0.15 to 0.4 of it, and some lie between.", "The hybrid's gaps of these glasses can miss those of real films by about 2 eV either way. Silica's is 9.9 eV against a measured 8.9 (Afanas'ev and Stesmans, 2000), and MgO's barriers on GaN are 2.3 eV for holes and 0.1 for electrons, against a measured 1.2 and 2.8 (Supardan and colleagues, 2019)."], "against_photoemission": "This very pair wasn't compared. In the check's ZrO₂ on GaN, the insulator's conduction edge over the channel's valence edge is 0.32 eV below one group's measured value, and the barrier for holes is 0.75 eV above one group's measured value. Nitrogen moves the valence edge, and this design may miss by another amount.", "quench_ps": 13.8, "partly_crystallised": false, "strongest_bragg_peak_of_the_cations": 0.265, "barriers_ev": {"electrons": 0.31, "holes": -0.038}, "r2scan_gap_at_one_k_point_ev": 2.106, "largest_force_left_ev_angstrom": 0.051, "structure_from_learned_potential": {"lattice_angstrom": [[9.567, 5.524, 0.0], [-9.567, 5.524, 0.0], [0.0, 0.0, 46.222]], "sites_fractional": [["Ga", 0.0002, 0.4993, 0.599], ["Ga", 0.162, 0.8295, 0.608], ["Ga", 0.0001, 0.0008, 0.6064], ["Ga", 0.173, 0.3369, 0.6052], ["Ga", 0.3366, 0.6734, 0.6069], ["Ga", 0.3296, 0.1644, 0.6087], ["Ga", 0.5002, 0.5031, 0.6064], ["Ga", 0.6682, 0.8365, 0.6085], ["Ga", 0.5027, 0.0044, 0.6081], ["Ga", 0.6657, 0.3329, 0.6057], ["Ga", 0.8346, 0.6692, 0.6091], ["Ga", 0.8355, 0.168, 0.6069], ["N", 0.1681, 0.6668, 0.5927], ["N", 0.3311, 0.9977, 0.5938], ["N", 0.1677, 0.168, 0.5925], ["N", 0.3362, 0.5065, 0.5929], ["N", 0.5022, 0.8368, 0.5935], ["N", 0.4968, 0.3342, 0.5932], ["N", 0.6685, 0.6685, 0.5943], ["N", 0.8322, 0.0, 0.593], ["N", 0.6689, 0.1678, 0.5923], ["N", 0.8345, 0.5036, 0.5932], ["N", 0.9983, 0.8328, 0.5934], ["N", 0.0039, 0.3343, 0.5919], ["Ga", 0.169, 0.6689, 0.5499], ["Ga", 0.3335, 0.0002, 0.5515], ["Ga", 0.1673, 0.1662, 0.5506], ["Ga", 0.3341, 0.5012, 0.5506], ["Ga", 0.5012, 0.8346, 0.5512], ["Ga", 0.4985, 0.3328, 0.551], ["Ga", 0.6672, 0.6675, 0.5514], ["Ga", 0.8328, 0.9994, 0.551], ["Ga", 0.6666, 0.166, 0.5507], ["Ga", 0.8315, 0.5008, 0.5501], ["Ga", 0.9998, 0.8332, 0.5512], ["Ga", 0.0001, 0.3314, 0.5495], ["N", 0.0, 0.5, 0.537], ["N", 0.1667, 0.8333, 0.537], ["N", 0.0, 0.0, 0.537], ["N", 0.1667, 0.3333, 0.537], ["N", 0.3333, 0.6667, 0.537], ["N", 0.3333, 0.1667, 0.537], ["N", 0.5, 0.5, 0.537], ["N", 0.6667, 0.8333, 0.537], ["N", 0.5, 0.0, 0.537], ["N", 0.6667, 0.3333, 0.537], ["N", 0.8333, 0.6667, 0.537], ["N", 0.8333, 0.1667, 0.537], ["Ga", 0.0, 0.5, 0.4946], ["Ga", 0.1667, 0.8333, 0.4946], ["Ga", 0.0, 0.0, 0.4946], ["Ga", 0.1667, 0.3333, 0.4946], ["Ga", 0.3333, 0.6667, 0.4946], ["Ga", 0.3333, 0.1667, 0.4946], ["Ga", 0.5, 0.5, 0.4946], ["Ga", 0.6667, 0.8333, 0.4946], ["Ga", 0.5, 0.0, 0.4946], ["Ga", 0.6667, 0.3333, 0.4946], ["Ga", 0.8333, 0.6667, 0.4946], ["Ga", 0.8333, 0.1667, 0.4946], ["N", 0.1667, 0.6667, 0.4808], ["N", 0.3333, 1.0, 0.4808], ["N", 0.1667, 0.1667, 0.4808], ["N", 0.3333, 0.5, 0.4808], ["N", 0.5, 0.8333, 0.4808], ["N", 0.5, 0.3333, 0.4808], ["N", 0.6667, 0.6667, 0.4808], ["N", 0.8333, 1.0, 0.4808], ["N", 0.6667, 0.1667, 0.4808], ["N", 0.8333, 0.5, 0.4808], ["N", 0.0, 0.8333, 0.4808], ["N", 1.0, 0.3333, 0.4808], ["Ga", 0.1667, 0.6667, 0.4385], ["Ga", 0.3333, 1.0, 0.4385], ["Ga", 0.1667, 0.1667, 0.4385], ["Ga", 0.3333, 0.5, 0.4385], ["Ga", 0.5, 0.8333, 0.4385], ["Ga", 0.5, 0.3333, 0.4385], ["Ga", 0.6667, 0.6667, 0.4385], ["Ga", 0.8333, 1.0, 0.4385], ["Ga", 0.6667, 0.1667, 0.4385], ["Ga", 0.8333, 0.5, 0.4385], ["Ga", 0.0, 0.8333, 0.4385], ["Ga", 1.0, 0.3333, 0.4385], ["N", 0.0, 0.5, 0.4246], ["N", 0.1667, 0.8333, 0.4246], ["N", 0.0, 0.0, 0.4246], ["N", 0.1667, 0.3333, 0.4246], ["N", 0.3333, 0.6667, 0.4246], ["N", 0.3333, 0.1667, 0.4246], ["N", 0.5, 0.5, 0.4246], ["N", 0.6667, 0.8333, 0.4246], ["N", 0.5, 0.0, 0.4246], ["N", 0.6667, 0.3333, 0.4246], ["N", 0.8333, 0.6667, 0.4246], ["N", 0.8333, 0.1667, 0.4246], ["Ga", 0.0, 0.5, 0.3823], ["Ga", 0.1667, 0.8333, 0.3823], ["Ga", 0.0, 0.0, 0.3823], ["Ga", 0.1667, 0.3333, 0.3823], ["Ga", 0.3333, 0.6667, 0.3823], ["Ga", 0.3333, 0.1667, 0.3823], ["Ga", 0.5, 0.5, 0.3823], ["Ga", 0.6667, 0.8333, 0.3823], ["Ga", 0.5, 0.0, 0.3823], ["Ga", 0.6667, 0.3333, 0.3823], ["Ga", 0.8333, 0.6667, 0.3823], ["Ga", 0.8333, 0.1667, 0.3823], ["N", 0.1667, 0.6667, 0.3684], ["N", 0.3333, 1.0, 0.3684], ["N", 0.1667, 0.1667, 0.3684], ["N", 0.3333, 0.5, 0.3684], ["N", 0.5, 0.8333, 0.3684], ["N", 0.5, 0.3333, 0.3684], ["N", 0.6667, 0.6667, 0.3684], ["N", 0.8333, 1.0, 0.3684], ["N", 0.6667, 0.1667, 0.3684], ["N", 0.8333, 0.5, 0.3684], ["N", 0.0, 0.8333, 0.3684], ["N", 1.0, 0.3333, 0.3684], ["H", 0.3333, 1.0, 0.3463], ["H", 0.1667, 0.1667, 0.3463], ["H", 0.3333, 0.5, 0.3463], ["H", 0.5, 0.8333, 0.3463], ["H", 0.6667, 0.6667, 0.3463], ["H", 0.6667, 0.1667, 0.3463], ["H", 0.8333, 0.5, 0.3463], ["H", 0.0, 0.8333, 0.3463], ["H", 1.0, 0.3333, 0.3463], ["Ga", 0.9986, 0.5011, 0.9995], ["Ga", 0.164, 0.832, 0.0023], ["Ga", 0.9989, 0.0019, 0.0001], ["Ga", 0.1654, 0.3347, 0.9988], ["Ga", 0.3286, 0.6674, 0.0002], ["Ga", 0.3297, 0.1648, 0.0022], ["Ga", 0.4979, 0.4993, 0.0012], ["Ga", 0.6632, 0.8311, 0.9979], ["Ga", 0.4951, 0.0008, 0.9994], ["Ga", 0.6636, 0.3354, 0.0027], ["Ga", 0.8341, 0.6696, 0.0014], ["Ga", 0.8287, 0.1676, 0.001], ["N", 0.1628, 0.6648, 0.0146], ["N", 0.331, 0.9985, 0.0149], ["N", 0.1636, 0.1691, 0.0141], ["N", 0.3306, 0.5009, 0.0134], ["N", 0.4985, 0.8343, 0.0128], ["N", 0.4955, 0.3325, 0.015], ["N", 0.6653, 0.6685, 0.0143], ["N", 0.829, 0.9992, 0.013], ["N", 0.6617, 0.1647, 0.0143], ["N", 0.8344, 0.5031, 0.0145], ["N", 0.9988, 0.8367, 0.0151], ["N", 0.9982, 0.3328, 0.0133], ["Ga", 0.1661, 0.6659, 0.0565], ["Ga", 0.3336, 0.9997, 0.0567], ["Ga", 0.1659, 0.1672, 0.0562], ["Ga", 0.3327, 0.5, 0.0559], ["Ga", 0.5003, 0.8336, 0.0555], ["Ga", 0.4994, 0.3334, 0.0568], ["Ga", 0.6668, 0.6676, 0.0562], ["Ga", 0.8325, 0.9993, 0.0557], ["Ga", 0.6658, 0.1656, 0.0564], ["Ga", 0.8345, 0.501, 0.0564], ["Ga", 0.9998, 0.834, 0.0567], ["Ga", 0.0003, 0.3334, 0.0558], ["N", 0.0, 0.5, 0.07], ["N", 0.1667, 0.8333, 0.07], ["N", 0.0, 0.0, 0.07], ["N", 0.1667, 0.3333, 0.07], ["N", 0.3333, 0.6667, 0.07], ["N", 0.3333, 0.1667, 0.07], ["N", 0.5, 0.5, 0.07], ["N", 0.6667, 0.8333, 0.07], ["N", 0.5, 0.0, 0.07], ["N", 0.6667, 0.3333, 0.07], ["N", 0.8333, 0.6667, 0.07], ["N", 0.8333, 0.1667, 0.07], ["Ga", 0.0, 0.5, 0.1124], ["Ga", 0.1667, 0.8333, 0.1124], ["Ga", 0.0, 0.0, 0.1124], ["Ga", 0.1667, 0.3333, 0.1124], ["Ga", 0.3333, 0.6667, 0.1124], ["Ga", 0.3333, 0.1667, 0.1124], ["Ga", 0.5, 0.5, 0.1124], ["Ga", 0.6667, 0.8333, 0.1124], ["Ga", 0.5, 0.0, 0.1124], ["Ga", 0.6667, 0.3333, 0.1124], ["Ga", 0.8333, 0.6667, 0.1124], ["Ga", 0.8333, 0.1667, 0.1124], ["N", 0.1667, 0.6667, 0.1262], ["N", 0.3333, 1.0, 0.1262], ["N", 0.1667, 0.1667, 0.1262], ["N", 0.3333, 0.5, 0.1262], ["N", 0.5, 0.8333, 0.1262], ["N", 0.5, 0.3333, 0.1262], ["N", 0.6667, 0.6667, 0.1262], ["N", 0.8333, 1.0, 0.1262], ["N", 0.6667, 0.1667, 0.1262], ["N", 0.8333, 0.5, 0.1262], ["N", 0.0, 0.8333, 0.1262], ["N", 1.0, 0.3333, 0.1262], ["Ga", 0.1667, 0.6667, 0.1686], ["Ga", 0.3333, 1.0, 0.1686], ["Ga", 0.1667, 0.1667, 0.1686], ["Ga", 0.3333, 0.5, 0.1686], ["Ga", 0.5, 0.8333, 0.1686], ["Ga", 0.5, 0.3333, 0.1686], ["Ga", 0.6667, 0.6667, 0.1686], ["Ga", 0.8333, 1.0, 0.1686], ["Ga", 0.6667, 0.1667, 0.1686], ["Ga", 0.8333, 0.5, 0.1686], ["Ga", 0.0, 0.8333, 0.1686], ["Ga", 1.0, 0.3333, 0.1686], ["N", 0.0, 0.5, 0.1824], ["N", 0.1667, 0.8333, 0.1824], ["N", 0.0, 0.0, 0.1824], ["N", 0.1667, 0.3333, 0.1824], ["N", 0.3333, 0.6667, 0.1824], ["N", 0.3333, 0.1667, 0.1824], ["N", 0.5, 0.5, 0.1824], ["N", 0.6667, 0.8333, 0.1824], ["N", 0.5, 0.0, 0.1824], ["N", 0.6667, 0.3333, 0.1824], ["N", 0.8333, 0.6667, 0.1824], ["N", 0.8333, 0.1667, 0.1824], ["Ga", 0.0, 0.5, 0.2248], ["Ga", 0.1667, 0.8333, 0.2248], ["Ga", 0.0, 0.0, 0.2248], ["Ga", 0.1667, 0.3333, 0.2248], ["Ga", 0.3333, 0.6667, 0.2248], ["Ga", 0.3333, 0.1667, 0.2248], ["Ga", 0.5, 0.5, 0.2248], ["Ga", 0.6667, 0.8333, 0.2248], ["Ga", 0.5, 0.0, 0.2248], ["Ga", 0.6667, 0.3333, 0.2248], ["Ga", 0.8333, 0.6667, 0.2248], ["Ga", 0.8333, 0.1667, 0.2248], ["N", 0.1667, 0.6667, 0.2386], ["N", 0.3333, 1.0, 0.2386], ["N", 0.1667, 0.1667, 0.2386], ["N", 0.3333, 0.5, 0.2386], ["N", 0.5, 0.8333, 0.2386], ["N", 0.5, 0.3333, 0.2386], ["N", 0.6667, 0.6667, 0.2386], ["N", 0.8333, 1.0, 0.2386], ["N", 0.6667, 0.1667, 0.2386], ["N", 0.8333, 0.5, 0.2386], ["N", 0.0, 0.8333, 0.2386], ["N", 1.0, 0.3333, 0.2386], ["H", 0.3333, 1.0, 0.2607], ["H", 0.1667, 0.1667, 0.2607], ["H", 0.3333, 0.5, 0.2607], ["H", 0.5, 0.8333, 0.2607], ["H", 0.6667, 0.6667, 0.2607], ["H", 0.6667, 0.1667, 0.2607], ["H", 0.8333, 0.5, 0.2607], ["H", 0.0, 0.8333, 0.2607], ["H", 1.0, 0.3333, 0.2607], ["O", 0.3108, 0.675, 0.9603], ["Zr", 0.6666, 0.6473, 0.9393], ["O", 0.6632, 0.9621, 0.9071], ["O", 0.9857, 0.1093, 0.7071], ["Zr", 0.4769, 0.8309, 0.9336], ["O", 0.8419, 0.6931, 0.9614], ["O", 0.4033, 0.6435, 0.9138], ["Zr", 0.4203, 0.044, 0.7352], ["O", 0.9281, 0.3164, 0.8026], ["O", 0.004, 0.022, 0.6456], ["O", 0.9425, 0.9312, 0.8199], ["O", 0.3848, 0.911, 0.7023], ["Nb", 0.5165, 0.5839, 0.8061], ["O", 0.1372, 0.816, 0.9628], ["Zr", 0.5803, 0.361, 0.8896], ["N", 0.1076, 0.5186, 0.7609], ["O", 0.9831, 0.3558, 0.9117], ["Zr", 0.1363, 0.4814, 0.8035], ["O", 0.6126, 0.1965, 0.9117], ["O", 0.0269, 0.8263, 0.757], ["O", 0.4109, 0.9358, 0.903], ["N", 0.9999, 0.0064, 0.9582], ["Zr", 0.7798, 0.8915, 0.7934], ["Zr", 0.5931, 0.0629, 0.8772], ["O", 0.314, 0.482, 0.801], ["N", 0.8605, 0.9662, 0.7547], ["Zr", 0.826, 0.0229, 0.9361], ["Nb", 0.2752, 0.7729, 0.8496], ["O", 0.1516, 0.4305, 0.6987], ["O", 0.87, 0.7975, 0.7013], ["O", 0.7084, 0.0402, 0.802], ["Zr", 0.9624, 0.6392, 0.888], ["O", 0.3457, 0.6825, 0.648], ["O", 0.546, 0.6436, 0.8433], ["O", 0.0944, 0.16, 0.8588], ["N", 0.1455, 0.7989, 0.6482], ["Zr", 0.6868, 0.6895, 0.6788], ["O", 0.7889, 0.4808, 0.9105], ["O", 0.6186, 0.0517, 0.7503], ["O", 0.5415, 0.7737, 0.7913], ["N", 0.661, 0.3319, 0.6457], ["Nb", 0.0386, 0.8724, 0.9397], ["N", 0.408, 0.257, 0.9153], ["O", 0.18, 0.3444, 0.958], ["O", 0.3127, 0.64, 0.8621], ["N", 0.5413, 0.2111, 0.7023], ["O", 0.2612, 0.0789, 0.7392], ["Zr", 0.0484, 0.9674, 0.7296], ["Nb", 0.8535, 0.3414, 0.8414], ["N", 0.8659, 0.1975, 0.647], ["Zr", 0.998, 0.7311, 0.6802], ["N", 0.4495, 0.9268, 0.8405], ["Nb", 0.0217, 0.268, 0.8776], ["Zr", 0.1766, 0.5139, 0.9306], ["O", 0.6804, 0.3408, 0.964], ["N", 0.5842, 0.2285, 0.8557], ["O", 0.4897, 0.5048, 0.6482], ["Zr", 0.3337, 0.5305, 0.672], ["Zr", 0.1173, 0.7143, 0.7644], ["O", 0.5204, 0.5094, 0.962], ["Zr", 0.3068, 0.9782, 0.6663], ["Nb", 0.8174, 0.0753, 0.7295], ["N", 0.8926, 0.2572, 0.7437], ["Zr", 0.1063, 0.9999, 0.8444], ["N", 0.1935, 0.0044, 0.916], ["Nb", 0.0226, 0.4465, 0.7228], ["Nb", 0.39, 0.0874, 0.9292], ["O", 0.8574, 0.5063, 0.8558], ["Zr", 0.4165, 0.5284, 0.8782], ["Zr", 0.5207, 0.8588, 0.6763], ["O", 0.2233, 0.3805, 0.9005], ["O", 0.4688, 0.9905, 0.959], ["O", 0.1364, 0.9218, 0.6955], ["N", 0.509, 0.0072, 0.6492], ["N", 0.6335, 0.499, 0.6975], ["O", 0.8157, 0.1668, 0.9596], ["O", 0.9997, 0.4803, 0.9595], ["N", 0.8195, 0.1874, 0.8668], ["N", 0.7264, 0.4056, 0.7574], ["Zr", 0.4937, 0.925, 0.7953], ["O", 0.1195, 0.8148, 0.859], ["O", 0.3102, 0.1426, 0.9629], ["Zr", 0.1967, 0.2034, 0.93], ["O", 0.1202, 0.6376, 0.9061], ["O", 0.4397, 0.3706, 0.8614], ["N", 0.8479, 0.3831, 0.6976], ["O", 0.996, 0.1211, 0.9102], ["Zr", 0.7031, 0.1973, 0.6682], ["Zr", 0.505, 0.3323, 0.6657], ["N", 0.0533, 0.4121, 0.8493], ["N", 0.6583, 0.8282, 0.9552], ["O", 0.6586, 0.8251, 0.6489], ["O", 0.9111, 0.773, 0.9074], ["O", 0.5942, 0.5607, 0.8992], ["N", 0.4959, 0.6744, 0.695], ["O", 0.7244, 0.3457, 0.8109], ["O", 0.6935, 0.0229, 0.6954], ["O", 0.9505, 0.6129, 0.7945], ["O", 0.2175, 0.6982, 0.8112], ["Nb", 0.4868, 0.2386, 0.8221], ["O", 0.512, 0.1329, 0.79], ["Zr", 0.8137, 0.3457, 0.937], ["Zr", 0.744, 0.2268, 0.7772], ["Zr", 0.0223, 0.1823, 0.6651], ["N", 0.71, 0.674, 0.7878], ["O", 0.1897, 0.3501, 0.6457], ["O", 0.3281, 0.8699, 0.7649], ["O", 0.8318, 0.6723, 0.6496], ["Nb", 0.7548, 0.5246, 0.7896], ["N", 0.3282, 0.1592, 0.6499], ["Nb", 0.6941, 0.3885, 0.716], ["N", 0.5419, 0.4192, 0.806], ["O", 0.0508, 0.642, 0.718], ["O", 0.2886, 0.1064, 0.8253]]}, "structure_after_r2scan": {"lattice_angstrom": [[9.567, 5.524, 0.0], [-9.567, 5.524, 0.0], [0.0, 0.0, 46.222]], "sites_fractional": [["Ga", 0.0, 0.4984, 0.6003], ["Ga", 0.1606, 0.8273, 0.6085], ["Ga", 0.9995, 0.0004, 0.6062], ["Ga", 0.1728, 0.336, 0.6052], ["Ga", 0.336, 0.6716, 0.6071], ["Ga", 0.3292, 0.163, 0.6095], ["Ga", 0.5, 0.5007, 0.607], ["Ga", 0.6674, 0.8347, 0.6088], ["Ga", 0.5003, 0.0012, 0.6078], ["Ga", 0.6646, 0.3321, 0.606], ["Ga", 0.8338, 0.6684, 0.6093], ["Ga", 0.8351, 0.1682, 0.6073], ["N", 0.168, 0.6654, 0.5927], ["N", 0.3297, 0.9963, 0.5939], ["N", 0.168, 0.1674, 0.5926], ["N", 0.3367, 0.5054, 0.5931], ["N", 0.5018, 0.8347, 0.5934], ["N", 0.496, 0.3326, 0.5932], ["N", 0.6677, 0.667, 0.5943], ["N", 0.8312, 0.9994, 0.5931], ["N", 0.668, 0.1669, 0.5925], ["N", 0.8342, 0.5025, 0.5934], ["N", 0.9976, 0.8319, 0.5935], ["N", 0.004, 0.334, 0.5921], ["Ga", 0.1688, 0.6685, 0.5502], ["Ga", 0.3331, 0.0001, 0.5518], ["Ga", 0.1676, 0.1662, 0.5509], ["Ga", 0.3344, 0.5012, 0.5508], ["Ga", 0.5011, 0.8343, 0.5513], ["Ga", 0.4982, 0.3326, 0.5512], ["Ga", 0.667, 0.6672, 0.5517], ["Ga", 0.8325, 0.9994, 0.5512], ["Ga", 0.6665, 0.1659, 0.5509], ["Ga", 0.8318, 0.5008, 0.5505], ["Ga", 0.9997, 0.8331, 0.5514], ["Ga", 0.0002, 0.3317, 0.5498], ["N", 0.0, 0.5, 0.537], ["N", 0.1667, 0.8333, 0.537], ["N", 0.0, 0.0, 0.537], ["N", 0.1667, 0.3333, 0.537], ["N", 0.3333, 0.6667, 0.537], ["N", 0.3333, 0.1667, 0.537], ["N", 0.5, 0.5, 0.537], ["N", 0.6667, 0.8333, 0.537], ["N", 0.5, 0.0, 0.537], ["N", 0.6667, 0.3333, 0.537], ["N", 0.8333, 0.6667, 0.537], ["N", 0.8333, 0.1667, 0.537], ["Ga", 0.0, 0.5, 0.4946], ["Ga", 0.1667, 0.8333, 0.4946], ["Ga", 0.0, 0.0, 0.4946], ["Ga", 0.1667, 0.3333, 0.4946], ["Ga", 0.3333, 0.6667, 0.4946], ["Ga", 0.3333, 0.1667, 0.4946], ["Ga", 0.5, 0.5, 0.4946], ["Ga", 0.6667, 0.8333, 0.4946], ["Ga", 0.5, 0.0, 0.4946], ["Ga", 0.6667, 0.3333, 0.4946], ["Ga", 0.8333, 0.6667, 0.4946], ["Ga", 0.8333, 0.1667, 0.4946], ["N", 0.1667, 0.6667, 0.4808], ["N", 0.3333, 1.0, 0.4808], ["N", 0.1667, 0.1667, 0.4808], ["N", 0.3333, 0.5, 0.4808], ["N", 0.5, 0.8333, 0.4808], ["N", 0.5, 0.3333, 0.4808], ["N", 0.6667, 0.6667, 0.4808], ["N", 0.8333, 1.0, 0.4808], ["N", 0.6667, 0.1667, 0.4808], ["N", 0.8333, 0.5, 0.4808], ["N", 0.0, 0.8333, 0.4808], ["N", 1.0, 0.3333, 0.4808], ["Ga", 0.1667, 0.6667, 0.4385], ["Ga", 0.3333, 1.0, 0.4385], ["Ga", 0.1667, 0.1667, 0.4385], ["Ga", 0.3333, 0.5, 0.4385], ["Ga", 0.5, 0.8333, 0.4385], ["Ga", 0.5, 0.3333, 0.4385], ["Ga", 0.6667, 0.6667, 0.4385], ["Ga", 0.8333, 1.0, 0.4385], ["Ga", 0.6667, 0.1667, 0.4385], ["Ga", 0.8333, 0.5, 0.4385], ["Ga", 0.0, 0.8333, 0.4385], ["Ga", 1.0, 0.3333, 0.4385], ["N", 0.0, 0.5, 0.4246], ["N", 0.1667, 0.8333, 0.4246], ["N", 0.0, 0.0, 0.4246], ["N", 0.1667, 0.3333, 0.4246], ["N", 0.3333, 0.6667, 0.4246], ["N", 0.3333, 0.1667, 0.4246], ["N", 0.5, 0.5, 0.4246], ["N", 0.6667, 0.8333, 0.4246], ["N", 0.5, 0.0, 0.4246], ["N", 0.6667, 0.3333, 0.4246], ["N", 0.8333, 0.6667, 0.4246], ["N", 0.8333, 0.1667, 0.4246], ["Ga", 0.0, 0.5, 0.3823], ["Ga", 0.1667, 0.8333, 0.3823], ["Ga", 0.0, 0.0, 0.3823], ["Ga", 0.1667, 0.3333, 0.3823], ["Ga", 0.3333, 0.6667, 0.3823], ["Ga", 0.3333, 0.1667, 0.3823], ["Ga", 0.5, 0.5, 0.3823], ["Ga", 0.6667, 0.8333, 0.3823], ["Ga", 0.5, 0.0, 0.3823], ["Ga", 0.6667, 0.3333, 0.3823], ["Ga", 0.8333, 0.6667, 0.3823], ["Ga", 0.8333, 0.1667, 0.3823], ["N", 0.1667, 0.6667, 0.3684], ["N", 0.3333, 1.0, 0.3684], ["N", 0.1667, 0.1667, 0.3684], ["N", 0.3333, 0.5, 0.3684], ["N", 0.5, 0.8333, 0.3684], ["N", 0.5, 0.3333, 0.3684], ["N", 0.6667, 0.6667, 0.3684], ["N", 0.8333, 1.0, 0.3684], ["N", 0.6667, 0.1667, 0.3684], ["N", 0.8333, 0.5, 0.3684], ["N", 0.0, 0.8333, 0.3684], ["N", 1.0, 0.3333, 0.3684], ["H", 0.3333, 1.0, 0.3463], ["H", 0.1667, 0.1667, 0.3463], ["H", 0.3333, 0.5, 0.3463], ["H", 0.5, 0.8333, 0.3463], ["H", 0.6667, 0.6667, 0.3463], ["H", 0.6667, 0.1667, 0.3463], ["H", 0.8333, 0.5, 0.3463], ["H", 0.0, 0.8333, 0.3463], ["H", 1.0, 0.3333, 0.3463], ["Ga", 0.0011, 0.5, 0.9997], ["Ga", 0.1647, 0.8304, 0.0024], ["Ga", 0.0018, 0.0009, 0.0002], ["Ga", 0.1676, 0.3327, 0.9988], ["Ga", 0.3326, 0.6666, 0.9985], ["Ga", 0.3326, 0.1648, 0.0013], ["Ga", 0.5005, 0.4994, 0.0008], ["Ga", 0.6676, 0.833, 0.9981], ["Ga", 0.4969, 1.0, 0.9989], ["Ga", 0.6663, 0.3355, 0.0017], ["Ga", 0.8343, 0.6693, 0.0003], ["Ga", 0.8313, 0.1673, 0.0014], ["N", 0.1673, 0.664, 0.014], ["N", 0.3324, 0.9979, 0.0144], ["N", 0.1671, 0.1683, 0.014], ["N", 0.3327, 0.5006, 0.0131], ["N", 0.4999, 0.8335, 0.0124], ["N", 0.4985, 0.3325, 0.0145], ["N", 0.667, 0.6682, 0.0142], ["N", 0.8331, 0.0002, 0.0134], ["N", 0.6633, 0.1646, 0.014], ["N", 0.837, 0.5036, 0.014], ["N", 0.9997, 0.8348, 0.015], ["N", 0.0008, 0.3326, 0.0136], ["Ga", 0.167, 0.6658, 0.0562], ["Ga", 0.3338, 0.9999, 0.0564], ["Ga", 0.1665, 0.1671, 0.0561], ["Ga", 0.333, 0.5002, 0.0556], ["Ga", 0.5001, 0.8333, 0.0552], ["Ga", 0.4997, 0.3335, 0.0565], ["Ga", 0.667, 0.6675, 0.056], ["Ga", 0.833, 0.9994, 0.0558], ["Ga", 0.6657, 0.1658, 0.0562], ["Ga", 0.8346, 0.5013, 0.0561], ["Ga", 0.9995, 0.8335, 0.0566], ["Ga", 0.0007, 0.3334, 0.0559], ["N", 0.0, 0.5, 0.07], ["N", 0.1667, 0.8333, 0.07], ["N", 0.0, 0.0, 0.07], ["N", 0.1667, 0.3333, 0.07], ["N", 0.3333, 0.6667, 0.07], ["N", 0.3333, 0.1667, 0.07], ["N", 0.5, 0.5, 0.07], ["N", 0.6667, 0.8333, 0.07], ["N", 0.5, 0.0, 0.07], ["N", 0.6667, 0.3333, 0.07], ["N", 0.8333, 0.6667, 0.07], ["N", 0.8333, 0.1667, 0.07], ["Ga", 0.0, 0.5, 0.1124], ["Ga", 0.1667, 0.8333, 0.1124], ["Ga", 0.0, 0.0, 0.1124], ["Ga", 0.1667, 0.3333, 0.1124], ["Ga", 0.3333, 0.6667, 0.1124], ["Ga", 0.3333, 0.1667, 0.1124], ["Ga", 0.5, 0.5, 0.1124], ["Ga", 0.6667, 0.8333, 0.1124], ["Ga", 0.5, 0.0, 0.1124], ["Ga", 0.6667, 0.3333, 0.1124], ["Ga", 0.8333, 0.6667, 0.1124], ["Ga", 0.8333, 0.1667, 0.1124], ["N", 0.1667, 0.6667, 0.1262], ["N", 0.3333, 1.0, 0.1262], ["N", 0.1667, 0.1667, 0.1262], ["N", 0.3333, 0.5, 0.1262], ["N", 0.5, 0.8333, 0.1262], ["N", 0.5, 0.3333, 0.1262], ["N", 0.6667, 0.6667, 0.1262], ["N", 0.8333, 1.0, 0.1262], ["N", 0.6667, 0.1667, 0.1262], ["N", 0.8333, 0.5, 0.1262], ["N", 0.0, 0.8333, 0.1262], ["N", 1.0, 0.3333, 0.1262], ["Ga", 0.1667, 0.6667, 0.1686], ["Ga", 0.3333, 1.0, 0.1686], ["Ga", 0.1667, 0.1667, 0.1686], ["Ga", 0.3333, 0.5, 0.1686], ["Ga", 0.5, 0.8333, 0.1686], ["Ga", 0.5, 0.3333, 0.1686], ["Ga", 0.6667, 0.6667, 0.1686], ["Ga", 0.8333, 1.0, 0.1686], ["Ga", 0.6667, 0.1667, 0.1686], ["Ga", 0.8333, 0.5, 0.1686], ["Ga", 0.0, 0.8333, 0.1686], ["Ga", 1.0, 0.3333, 0.1686], ["N", 0.0, 0.5, 0.1824], ["N", 0.1667, 0.8333, 0.1824], ["N", 0.0, 0.0, 0.1824], ["N", 0.1667, 0.3333, 0.1824], ["N", 0.3333, 0.6667, 0.1824], ["N", 0.3333, 0.1667, 0.1824], ["N", 0.5, 0.5, 0.1824], ["N", 0.6667, 0.8333, 0.1824], ["N", 0.5, 0.0, 0.1824], ["N", 0.6667, 0.3333, 0.1824], ["N", 0.8333, 0.6667, 0.1824], ["N", 0.8333, 0.1667, 0.1824], ["Ga", 0.0, 0.5, 0.2248], ["Ga", 0.1667, 0.8333, 0.2248], ["Ga", 0.0, 0.0, 0.2248], ["Ga", 0.1667, 0.3333, 0.2248], ["Ga", 0.3333, 0.6667, 0.2248], ["Ga", 0.3333, 0.1667, 0.2248], ["Ga", 0.5, 0.5, 0.2248], ["Ga", 0.6667, 0.8333, 0.2248], ["Ga", 0.5, 0.0, 0.2248], ["Ga", 0.6667, 0.3333, 0.2248], ["Ga", 0.8333, 0.6667, 0.2248], ["Ga", 0.8333, 0.1667, 0.2248], ["N", 0.1667, 0.6667, 0.2386], ["N", 0.3333, 1.0, 0.2386], ["N", 0.1667, 0.1667, 0.2386], ["N", 0.3333, 0.5, 0.2386], ["N", 0.5, 0.8333, 0.2386], ["N", 0.5, 0.3333, 0.2386], ["N", 0.6667, 0.6667, 0.2386], ["N", 0.8333, 1.0, 0.2386], ["N", 0.6667, 0.1667, 0.2386], ["N", 0.8333, 0.5, 0.2386], ["N", 0.0, 0.8333, 0.2386], ["N", 1.0, 0.3333, 0.2386], ["H", 0.3333, 1.0, 0.2607], ["H", 0.1667, 0.1667, 0.2607], ["H", 0.3333, 0.5, 0.2607], ["H", 0.5, 0.8333, 0.2607], ["H", 0.6667, 0.6667, 0.2607], ["H", 0.6667, 0.1667, 0.2607], ["H", 0.8333, 0.5, 0.2607], ["H", 0.0, 0.8333, 0.2607], ["H", 1.0, 0.3333, 0.2607], ["O", 0.3244, 0.6665, 0.9576], ["Zr", 0.6572, 0.6475, 0.9375], ["O", 0.6815, 0.9685, 0.9075], ["O", 0.9903, 0.1124, 0.7063], ["Zr", 0.4949, 0.8342, 0.933], ["O", 0.8365, 0.6935, 0.9605], ["O", 0.4861, 0.6664, 0.9131], ["Zr", 0.4361, 0.0576, 0.736], ["O", 0.9378, 0.3309, 0.8011], ["O", 0.0009, 0.0235, 0.6451], ["O", 0.9668, 0.9505, 0.8193], ["O", 0.3951, 0.9208, 0.703], ["Nb", 0.5332, 0.5991, 0.8051], ["O", 0.1329, 0.8034, 0.9632], ["Zr", 0.6011, 0.3526, 0.8897], ["N", 0.1212, 0.5334, 0.7619], ["O", 0.9876, 0.3433, 0.912], ["Zr", 0.153, 0.4966, 0.8044], ["O", 0.6268, 0.1917, 0.9114], ["O", 0.0457, 0.8518, 0.7588], ["O", 0.4211, 0.9284, 0.9015], ["N", 0.0057, 0.0021, 0.9586], ["Zr", 0.8, 0.9114, 0.7938], ["Zr", 0.6157, 0.0644, 0.876], ["O", 0.3312, 0.4995, 0.8001], ["N", 0.8728, 0.9864, 0.7545], ["Zr", 0.841, 0.0286, 0.9365], ["Nb", 0.3005, 0.7816, 0.8541], ["O", 0.1614, 0.4419, 0.6995], ["O", 0.8675, 0.7867, 0.7021], ["O", 0.7253, 0.0638, 0.8025], ["Zr", 0.9802, 0.6421, 0.8863], ["O", 0.3458, 0.6786, 0.648], ["O", 0.5576, 0.6362, 0.8437], ["O", 0.1249, 0.1682, 0.8598], ["N", 0.1439, 0.7918, 0.6485], ["Zr", 0.6879, 0.6867, 0.6792], ["O", 0.811, 0.4725, 0.9081], ["O", 0.6391, 0.0573, 0.7498], ["O", 0.5652, 0.7943, 0.7927], ["N", 0.6556, 0.3272, 0.646], ["Nb", 0.0365, 0.8633, 0.9402], ["N", 0.4137, 0.2432, 0.9121], ["O", 0.1802, 0.3364, 0.9583], ["O", 0.3401, 0.6476, 0.8666], ["N", 0.5766, 0.2215, 0.7025], ["O", 0.2782, 0.091, 0.7345], ["Zr", 0.0555, 0.9748, 0.7284], ["Nb", 0.8599, 0.3371, 0.8397], ["N", 0.8632, 0.2022, 0.6474], ["Zr", 0.9909, 0.7116, 0.6812], ["N", 0.4701, 0.934, 0.8419], ["Nb", 0.0325, 0.2645, 0.8761], ["Zr", 0.1677, 0.4989, 0.9317], ["O", 0.687, 0.3429, 0.9631], ["N", 0.6258, 0.2391, 0.8544], ["O", 0.4886, 0.4967, 0.6485], ["Zr", 0.334, 0.5266, 0.6722], ["Zr", 0.1351, 0.7357, 0.7648], ["O", 0.5209, 0.5087, 0.9615], ["Zr", 0.2963, 0.9692, 0.6678], ["Nb", 0.8173, 0.0829, 0.7285], ["N", 0.8905, 0.2777, 0.7369], ["Zr", 0.1317, 0.0093, 0.8433], ["N", 0.1972, 0.9924, 0.9166], ["Nb", 0.0415, 0.4733, 0.7238], ["Nb", 0.3901, 0.0747, 0.9278], ["O", 0.8852, 0.5121, 0.8534], ["Zr", 0.4372, 0.5296, 0.8791], ["Zr", 0.5154, 0.8497, 0.677], ["O", 0.2443, 0.3916, 0.902], ["O", 0.4728, 0.9865, 0.9585], ["O", 0.1305, 0.9117, 0.6956], ["N", 0.506, 0.002, 0.6488], ["N", 0.6224, 0.4949, 0.6988], ["O", 0.8248, 0.1676, 0.9603], ["O", 0.006, 0.476, 0.9596], ["N", 0.8368, 0.1788, 0.865], ["N", 0.754, 0.4343, 0.7559], ["Zr", 0.5118, 0.9438, 0.7966], ["O", 0.1408, 0.824, 0.8599], ["O", 0.3207, 0.1479, 0.9619], ["Zr", 0.209, 0.2017, 0.9295], ["O", 0.1341, 0.6326, 0.9049], ["O", 0.4723, 0.3629, 0.8575], ["N", 0.8968, 0.4828, 0.6949], ["O", 0.0117, 0.1196, 0.9101], ["Zr", 0.6837, 0.1781, 0.6665], ["Zr", 0.5042, 0.3269, 0.6678], ["N", 0.0662, 0.4087, 0.849], ["N", 0.6699, 0.8388, 0.9562], ["O", 0.6554, 0.8191, 0.6489], ["O", 0.9202, 0.7667, 0.9068], ["O", 0.6127, 0.5432, 0.8984], ["N", 0.4958, 0.6725, 0.6952], ["O", 0.7346, 0.3601, 0.8098], ["O", 0.6963, 0.0146, 0.6944], ["O", 0.9701, 0.631, 0.7951], ["O", 0.2377, 0.7054, 0.8159], ["Nb", 0.5113, 0.266, 0.8236], ["O", 0.5319, 0.1486, 0.7868], ["Zr", 0.8175, 0.3377, 0.9366], ["Zr", 0.7556, 0.2452, 0.7751], ["Zr", 0.0192, 0.1828, 0.6649], ["N", 0.7314, 0.6945, 0.7883], ["O", 0.1871, 0.3489, 0.6455], ["O", 0.3465, 0.8871, 0.7663], ["O", 0.8286, 0.6683, 0.6496], ["Nb", 0.776, 0.5452, 0.7892], ["N", 0.3286, 0.1545, 0.6507], ["Nb", 0.7209, 0.4133, 0.7144], ["N", 0.5576, 0.4349, 0.8026], ["O", 0.092, 0.6783, 0.7218], ["O", 0.3165, 0.1163, 0.8243]]}, "definitions": "The barrier for holes is the channel's valence edge less the insulator's, and that for electrons is the insulator's conduction edge less the channel's. By our own rule, the glass's valence edge passes over one filled level for every 20 anions, which in oxides usually puts it 0.2 to 0.7 eV under the highest, and with nitrogen can put it further. Its conduction edge passes over up to as many empty levels that are spread over fewer than ten atoms.", "run_times": ["r²SCAN and HSE06 on the channel's crystal (4 atoms): 11 s on 16 vCPUs (Intel Xeon).", "melt, quench and vibrations of the glass with PET-MAD, 6 runs (106 atoms): 2,060 to 2,138 s each on 4 vCPUs (AMD EPYC).", "r²SCAN relaxation of the glass in the DFT code, 6 runs (106 atoms): 208 to 1,317 s each on 16 vCPUs (AMD EPYC, Intel Xeon).", "levels of the glass in the DFT code, once with HSE06 and twice with dielectric-dependent PBE0, 6 runs (106 atoms): 224 to 548 s each on 16 vCPUs (AMD EPYC, Intel Xeon).", "melt and quench of the insulator on the channel with PET-MAD, 10 runs (282 atoms): 804 to 4,902 s each on 16 vCPUs (AMD EPYC, Intel Xeon).", "r²SCAN relaxation of the stack in the DFT code, 10 runs (372 atoms): 302 to 937 s each on 16 vCPUs (AMD EPYC, Intel Xeon)."]}